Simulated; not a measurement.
{"formula": "Zn2VO4", "space_group": "P4_122", "property": "phonon spectrum", "method": {"name": "harmonic phonons by finite displacements in r²SCAN+U", "program": "Our DFT code for the forces and phonopy 4.13 for the interpolation, with our own scripts for the force constants and sums", "known_error": "In our tests of r²SCAN, 11 of 136 crystals with a measured structure had an imaginary mode, and in 7 crystals whose lowest mode was at 20i to 73i cm⁻¹, VASP's lay within 9 cm⁻¹ of it."}, "notes": ["The force constants are from frozen waves at 6 distinct wavevectors, on a superlattice that is at least 11 Å across.", "Its magnetic state has less symmetry than its space group, as has any distortion that comes with it, which can split modes, and where it makes two kinds of one named point, the softer is listed.", "The LO–TO splitting is from Born charges and ε∞ found by perturbation theory in our DFT code with PBEsol+U, on the crystal as relaxed in PBEsol+U, with a U of 2.4 eV on V, so the longitudinal modes and the highest frequency are less sure than the rest.", "The zone's boundary is listed only where a wave doubles the cell.", "The dispersion's lines are in the reciprocal axes of the conventional cell, and run from Γ up to the wave that doubles the primitive cell. A point with * is interpolated, which is least sure for the lowest branches, and can make a real mode imaginary. At ζ = 0 the longitudinal modes have their shift for that direction. The moments make some equivalent directions unlike. Each line is only one of those, and its indices don't say which.", "A negative frequency is an imaginary one.", "The remaining notes are on the crystal's structure and ground state.", "r²SCAN+U can choose the wrong magnetic order, or give one to a crystal that really has none.", "A U can give moments to a compound with one d electron that really has none, as it does the metal SrVO₃, and VO₂, whose ions really pair."], "caution": "Some of these results are doubtful; see the notes after them.", "structure": {"cell": {"a": 5.943, "c": 8.365}, "sites": [["Zn", "4a", 0, 0.2468, 0], ["Zn", "4c", 0.2524, 0.2524, 0.375], ["V", "4b", 0.5, 0.2437, 0], ["O", "8d", 0.0264, 0.269, 0.7501], ["O", "8d", 0.2695, 0.486, 0.9828]], "relaxed_in": "r²SCAN+U (U = 1 eV on V)", "starting_structure": "a calculated one from the Alexandria database"}, "values": {"has_imaginary_modes": true, "most_imaginary_frequency_cm-1": -246, "most_imaginary_at": "Γ", "highest_frequency_cm-1": 708, "optical_frequencies_at_gamma_cm-1": [-246, -236, -133, -127, 98, 108, 108, 109, 109, 115, 115, 135, 138, 145, 146, 154, 154, 163, 163, 163, 170, 171, 179, 195, 198, 217, 218, 220, 237, 238, 261, 269, 269, 273, 273, 277, 290, 293, 296, 305, 306, 312, 320, 321, 322, 349, 353, 362, 363, 373, 375, 377, 385, 397, 435, 437, 438, 464, 468, 475, 475, 500, 503, 516, 521, 528, 545, 546, 562, 564, 574, 601, 601, 608, 643, 646, 646, 657, 682, 684, 707], "frequencies_at_zone_boundary_cm-1": {"M": [-204, -148, -139, -68, 92, 103, 104, 104, 109, 109, 110, 122, 135, 135, 135, 145, 160, 162, 163, 165, 169, 174, 175, 197, 200, 207, 209, 211, 215, 232, 233, 239, 243, 254, 254, 269, 271, 272, 277, 282, 293, 294, 294, 309, 326, 329, 333, 345, 371, 377, 379, 381, 388, 404, 405, 415, 436, 441, 443, 443, 454, 484, 485, 491, 514, 524, 524, 524, 543, 550, 550, 553, 573, 574, 577, 605, 632, 636, 637, 665, 669, 680, 682, 701], "A": [-199, -199, -46, -46, 106, 106, 109, 109, 113, 113, 125, 125, 128, 128, 142, 142, 148, 148, 164, 164, 171, 171, 180, 180, 198, 198, 215, 215, 233, 233, 245, 245, 255, 255, 266, 266, 276, 276, 285, 285, 287, 287, 290, 290, 309, 309, 356, 356, 370, 370, 383, 383, 395, 395, 412, 412, 440, 440, 442, 442, 455, 455, 495, 495, 518, 518, 530, 530, 535, 535, 552, 552, 568, 568, 596, 596, 629, 629, 663, 663, 668, 668, 698, 698], "X": [-191, -176, -167, -25, 79, 96, 98, 107, 108, 112, 115, 117, 118, 119, 132, 135, 144, 144, 151, 153, 158, 164, 172, 188, 188, 191, 196, 200, 218, 225, 228, 237, 248, 257, 264, 268, 273, 277, 283, 289, 293, 298, 302, 311, 320, 331, 343, 344, 352, 359, 370, 371, 372, 379, 386, 413, 434, 438, 438, 446, 451, 455, 478, 483, 497, 509, 526, 538, 543, 546, 548, 556, 567, 587, 587, 598, 629, 634, 659, 671, 677, 686, 702, 708], "Z": [-191, -191, -169, -169, 71, 71, 72, 72, 109, 109, 110, 110, 125, 125, 129, 129, 137, 137, 150, 150, 157, 157, 157, 157, 182, 182, 191, 191, 206, 206, 231, 231, 242, 242, 270, 270, 274, 274, 284, 284, 309, 309, 312, 312, 319, 319, 336, 336, 355, 355, 360, 360, 372, 372, 388, 388, 431, 431, 452, 452, 476, 476, 484, 484, 486, 486, 517, 517, 546, 546, 562, 562, 569, 569, 604, 604, 647, 647, 660, 660, 674, 674, 701, 701], "R": [-171, -171, -121, -121, 82, 82, 97, 97, 104, 104, 109, 109, 117, 117, 135, 135, 140, 140, 155, 155, 162, 162, 184, 184, 189, 189, 215, 215, 233, 233, 244, 244, 246, 246, 255, 255, 269, 269, 286, 286, 301, 301, 305, 305, 318, 318, 346, 346, 355, 355, 369, 369, 375, 375, 397, 397, 436, 436, 450, 450, 452, 452, 475, 475, 502, 502, 525, 525, 549, 549, 558, 558, 576, 576, 584, 584, 643, 643, 651, 651, 691, 691, 706, 706]}, "dispersion_cm-1": {"(ζ, 0, 0)": {"ζ = 0": [-246, -236, -131, -70, 0, 0, 0, 98, 108, 109, 109, 109, 115, 115, 135, 138, 145, 146, 154, 156, 163, 163, 164, 170, 171, 179, 196, 203, 218, 220, 220, 237, 239, 261, 269, 269, 273, 277, 290, 293, 296, 296, 305, 306, 317, 321, 322, 349, 352, 353, 363, 365, 375, 376, 385, 397, 416, 435, 437, 441, 464, 468, 475, 481, 502, 516, 521, 528, 542, 545, 546, 563, 574, 589, 601, 608, 638, 645, 646, 657, 668, 684, 696, 707], "ζ = 1/4*": [-216, -213, -144, -45, 47, 53, 96, 103, 109, 110, 111, 117, 118, 122, 127, 136, 142, 144, 148, 155, 156, 159, 171, 174, 176, 177, 193, 213, 221, 229, 230, 239, 247, 248, 259, 269, 273, 281, 282, 290, 300, 301, 302, 308, 321, 325, 332, 343, 353, 362, 363, 367, 375, 378, 389, 392, 427, 435, 442, 443, 456, 460, 479, 492, 493, 512, 521, 535, 541, 545, 547, 560, 579, 584, 595, 596, 636, 637, 659, 663, 676, 681, 698, 708], "ζ = 1/2": [-191, -176, -167, -25, 79, 96, 98, 107, 108, 112, 115, 117, 118, 119, 132, 135, 144, 144, 151, 153, 158, 164, 172, 188, 188, 191, 196, 200, 218, 225, 228, 237, 248, 257, 264, 268, 273, 277, 283, 289, 293, 298, 302, 311, 320, 331, 343, 344, 352, 359, 370, 371, 372, 379, 386, 413, 434, 438, 438, 446, 451, 455, 478, 483, 497, 509, 526, 538, 543, 546, 548, 556, 567, 587, 587, 598, 629, 634, 659, 671, 677, 686, 702, 708]}, "(ζ, ζ, 0)": {"ζ = 0": [-246, -236, -133, -68, 0, 0, 0, 98, 108, 109, 109, 109, 115, 115, 135, 138, 145, 146, 154, 155, 163, 163, 163, 170, 171, 179, 195, 204, 218, 220, 221, 237, 239, 261, 269, 269, 273, 277, 290, 293, 294, 296, 305, 306, 320, 321, 322, 348, 349, 353, 362, 364, 375, 377, 385, 397, 417, 435, 438, 441, 464, 468, 475, 481, 503, 516, 521, 528, 543, 545, 546, 562, 574, 591, 601, 608, 638, 645, 646, 657, 670, 685, 705, 707], "ζ = 1/4*": [-202, -182, -142, -65, 68, 73, 102, 109, 110, 112, 118, 125, 126, 128, 129, 131, 135, 152, 154, 157, 159, 170, 171, 174, 181, 183, 198, 206, 219, 232, 233, 247, 247, 252, 253, 265, 268, 279, 287, 290, 291, 298, 305, 314, 321, 328, 339, 349, 351, 366, 371, 375, 377, 383, 388, 396, 431, 437, 441, 448, 454, 458, 483, 494, 501, 513, 519, 539, 543, 547, 549, 551, 576, 581, 595, 596, 627, 647, 654, 663, 674, 679, 700, 705], "ζ = 1/2": [-204, -148, -139, -68, 92, 103, 104, 104, 109, 109, 110, 122, 135, 135, 135, 145, 160, 162, 163, 165, 169, 174, 175, 197, 200, 207, 209, 211, 215, 232, 233, 239, 243, 254, 254, 269, 271, 272, 277, 282, 293, 294, 294, 309, 326, 329, 333, 345, 371, 377, 379, 381, 388, 404, 405, 415, 436, 441, 443, 443, 454, 484, 485, 491, 514, 524, 524, 524, 543, 550, 550, 553, 573, 574, 577, 605, 632, 636, 637, 665, 669, 680, 682, 701]}, "(0, 0, ζ)": {"ζ = 0": [-246, -215, -133, -127, 0, 0, 0, 98, 109, 109, 109, 109, 115, 115, 135, 138, 145, 147, 154, 154, 163, 163, 163, 170, 171, 181, 195, 198, 217, 218, 222, 237, 238, 261, 269, 271, 273, 273, 277, 293, 296, 305, 306, 309, 312, 320, 321, 322, 349, 362, 362, 363, 373, 375, 377, 397, 435, 437, 438, 464, 468, 475, 475, 485, 500, 503, 516, 521, 530, 545, 546, 562, 564, 601, 601, 608, 643, 645, 646, 657, 671, 682, 685, 707], "ζ = 1/4*": [-231, -201, -149, -140, 38, 39, 64, 93, 96, 108, 110, 111, 114, 122, 130, 141, 142, 145, 150, 157, 157, 159, 160, 167, 181, 184, 186, 191, 213, 214, 221, 235, 249, 253, 254, 270, 276, 278, 279, 291, 302, 308, 309, 311, 316, 319, 322, 336, 352, 360, 360, 361, 364, 380, 386, 390, 433, 433, 443, 463, 468, 473, 481, 486, 488, 502, 512, 519, 536, 551, 556, 556, 566, 587, 603, 607, 640, 649, 655, 662, 671, 673, 694, 706], "ζ = 1/2": [-191, -191, -169, -169, 71, 71, 72, 72, 109, 109, 110, 110, 125, 125, 129, 129, 137, 137, 150, 150, 157, 157, 157, 157, 182, 182, 191, 191, 206, 206, 231, 231, 242, 242, 270, 270, 274, 274, 284, 284, 309, 309, 312, 312, 319, 319, 336, 336, 355, 355, 360, 360, 372, 372, 388, 388, 431, 431, 452, 452, 476, 476, 484, 484, 486, 486, 517, 517, 546, 546, 562, 562, 569, 569, 604, 604, 647, 647, 660, 660, 674, 674, 701, 701]}}, "density_of_states": {"bin_width_cm-1": 40, "percent_of_modes": [0, 1, 8, 10, 7, 6, 8, 8, 5, 8, 3, 5, 5, 6, 5, 1, 5, 4], "percent_imaginary": 4.8}, "mean_frequency_cm-1": null, "zero_point_energy_meV_per_atom": null, "vibrational_entropy_J_per_K_mol_atoms": null, "isochoric_heat_capacity_J_per_K_mol_atoms": null}, "ground_state": {"method": "r²SCAN+U", "program": "our DFT code", "energy_above_hull_meV_per_atom": 19, "magnetic_order": "antiferromagnetic"}, "notes_on_the_results": {"notes": ["There are imaginary modes at 6 of the 6 wavevectors that were calculated. The lowest calculated mode is 246i cm⁻¹ at Γ. It has 83% of its kinetic energy on O. O moves furthest. So the crystal would distort at 0 K, unless zero-point motion prevents it. Heat can make such a structure stable, which harmonic phonons can't show.", "The optical frequencies at Γ are without the shift of the longitudinal modes, which takes none above the highest.", "The sums over the modes don't count as values, since they need every mode to be real. With every imaginary mode, which is 4.8% of all, taken as a real one of the same size, the sums over the zone give a mean frequency of 335 cm⁻¹, a zero-point energy of 62.4 meV per atom, and at 298 K an entropy of 20.3 and a heat capacity of 19.6 J/(K·mol of atoms). The lowest gap in the spectrum runs from 608 to 622 cm⁻¹.", "The forces are those of its calculated antiferromagnetic order at 0 K."]}, "run_times": {"this_property": ["Our DFT code, r²SCAN+U single point, 194 runs (spin-polarised): from 88 s (28 atoms, 128 k-points) to 7.7 min (56 atoms, 64 k-points) on 16 vCPUs, summing to 12 h.", "Our DFT code, PBEsol+U single point, 4 runs (28 atoms, spin-polarised): from 37 s to 44 s (both of those: 32 k-points) on 4 vCPUs (AMD EPYC), summing to 2.8 min.", "Our DFT code, PBEsol+U single point (28 atoms, 150 k-points, spin-polarised): 70 s on 16 vCPUs (AMD EPYC).", "Our DFT code, PBEsol+U search for the lowest filling of the orbitals, 2 runs (28 atoms, 8 k-points, spin-polarised, light settings): 2.1 to 7.3 min each on 4 vCPUs (AMD EPYC).", "Our DFT code, PBEsol+U relaxation, 2 runs (28 atoms, spin-polarised): 32 s (32 k-points, 7 steps) and 73 s (36 k-points, 14 steps) on 16 vCPUs (AMD EPYC).", "Our DFT code, PBEsol+U single point with band energies, 3 runs (28 atoms, 150 k-points, spin-polarised): from 60 s (bands at 49 k-points) to 67 s (bands at 79 k-points) on 16 vCPUs (AMD EPYC), summing to 3.1 min.", "Our DFT code, PBEsol+U DFPT permittivity and Born charges with their ground state (28 atoms, 72 k-points, 288-point k-mesh for the field's response in a reduced basis, spin-polarised): 7.3 min on 32 vCPUs (AMD EPYC).", "phonopy, phonon spectrum and thermal properties from given force constants (28 atoms): 8 s on 4 vCPUs (AMD EPYC).", "phonopy, phonon density of states from given force constants (28 atoms): 4 s on 4 vCPUs (AMD EPYC).", "phonopy, phonon dispersion from given force constants (28 atoms): 3 s on 4 vCPUs (AMD EPYC).", "Together these used 197 vCPU-hours."]}}